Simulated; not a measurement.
{"material": "amorphous SiO₂/largely crystalline HfO₂ with an oxide layer of 75% Mg and 25% Pr", "family": "dipole layers between amorphous silica and largely crystalline hafnia", "design": {"dopant": "Mg", "codopant": "Pr", "share": 25}, "added_cations_1e14_per_cm2": {"Mg": 5.44, "Pr": 1.81}, "method": "Learned potentials made this structure. NEP89 quenched the two films, and PET-MAD relaxed them, and then, with every mass set to 25 u, melted the middle of the stack at 5000 K, held it at 3200 K for 4.5 ps, cooled it to 1400 K in 9 ps and then to 100 K, and relaxed it. r²SCAN in our DFT code at 500 eV (PAW, Γ point, dipole correction) then relaxed it for up to 12 steps, towards 0.12 eV/Å. Atoms tagged 0 stayed where the potentials put them, and those tagged 2 moved as one body. The undoped stacks' and crystalline oxides' values were calculated beforehand in our DFT code, with the same PAW files. A threshold shift is the vacuum step of a blank, which is the same stack with a layer of HfO₂, less this stack's. The learned potential is poor for open 4f shells, so it melted La in place of Pr, and only the DFT relaxation tells the two apart. There Pr is trivalent, with its 4f electrons held in the core, so their levels are left out of the gap.", "check_against_measurements": "This method missed its check: for six elements, differences between mean shifts were 0.32 V off, where 0.25 was allowed and predicting no change gives 0.44. That supports a large change's direction, and not its size. The other quantities are unchecked. No measured shift was compared for Pr.", "limits": "There is no silicon channel, gate metal or fixed charge, and the layer was put at the interface by hand. The potentials have no explicit long-range electrostatics. PET-MAD's energies favour large dipoles more than r²SCAN's do, so it probably exaggerates differences between layers. The slab's free faces can set its gap. The melt's height is fixed by an assumed volume for each oxide, which the added thickness mostly repeats.", "note": "This is one small glass. Its step scatters from glass to glass by 0.6 to 1.2 V, depending on the layer, so only the mean of many is a prediction. A state's shares are as our DFT code divides it among the atoms, and another division would give other shares.", "caution": "Some of these results are doubtful; see the notes after them.", "zero_of_the_shifts": "The blank only adds HfO₂ to HfO₂, which should shift nothing, yet its vacuum step lies 0.26 ± 0.05 V from that of the stack with no layer, for an unknown cause. So the zero of these shifts is unsure by about that much, and those from the blank were mostly more negative than the measured ones.", "threshold_shift_of_all_cells_V": {"mean": -0.412, "standard_error": 0.072, "cells": 128, "mean_from_the_stack_with_no_layer": -0.147}, "r2SCAN": {"vacuum_step_hafnia_less_silica_eV": -1.246, "slab_gap_eV": 4.132, "highest_filled_state_shares": {"O": 0.94, "Si": 0.0, "Hf": 0.06, "Pr": 0.0, "Mg": 0.0}, "lowest_empty_state_shares": {"O": 0.41, "Si": 0.0, "Hf": 0.59, "Pr": 0.0, "Mg": 0.0}, "threshold_shift_V": -1.14, "largest_force_left_eV_per_angstrom": 0.074, "dopants": {"Mg": {"effective_coordination_number": 3.91, "oxygen_bond_angstrom": 2.017, "share_of_its_oxygens_on_Si": 0.78, "share_of_its_oxygens_on_Hf": 0.5}, "Pr": {"effective_coordination_number": 5.2, "oxygen_bond_angstrom": 2.382, "share_of_its_oxygens_on_Si": 0.73, "share_of_its_oxygens_on_Hf": 0.55}}, "Si_O_Si_bridges": 37, "oxygens_on_one_Si": 22, "O_O_bonds": 0}, "structure_from_the_learned_potentials": {"cell_angstrom": [10.5, 10.5, 28.0], "elements": "O Si Si Si O O O Si O O O Si Si O Si O Si Si Si O Si O O Si O O O Si Si O O O O O Si O O Si O O Si O O O O Si O O Si O O O O Si O Si O O O Si Si O O Si O O O O O O O O Hf O O Hf O O O O Hf O O Hf Hf O Hf O O O Hf O Hf O O O O O Hf O Hf O O O Hf O O Hf O O Hf Hf O O Hf O O O O Hf Hf O O O O Hf O Hf O O Hf O O O Hf O O O Hf O Hf O O Hf Pr O O Mg O O Mg O Mg O Mg Pr Mg O O O Mg", "tags": "11100011111001000110111001011001110001011000001100101011000001110010000121212211121221122211111221212111221211112122221122111122221211222222112111111111111111111", "positions_angstrom": [[4.007, 2.475, 11.953], [3.137, 3.464, 11.01], [6.413, 7.303, 9.029], [1.159, 3.825, 5.8], [6.919, 7.622, 5.816], [6.469, 1.469, 6.038], [10.249, 4.046, 9.705], [0.235, 2.714, 10.516], [1.728, 9.417, 13.222], [7.696, 0.174, 10.998], [2.442, 5.473, 16.906], [8.874, 3.632, 6.126], [10.361, 4.846, 8.301], [6.897, 7.982, 12.827], [3.841, 4.795, 5.604], [1.033, 4.197, 7.387], [7.846, 0.888, 6.715], [7.128, 1.098, 9.778], [4.687, 9.869, 9.739], [4.77, 3.497, 5.205], [5.079, 3.04, 13.068], [10.159, 1.304, 9.907], [8.541, 2.848, 13.975], [8.081, 8.376, 6.7], [1.217, 0.791, 8.037], [5.786, 4.375, 12.438], [1.856, 8.238, 7.218], [4.057, 2.466, 15.672], [0.504, 0.014, 9.267], [8.982, 2.022, 6.419], [10.392, 9.069, 8.67], [4.163, 3.908, 9.747], [5.558, 8.48, 9.758], [9.089, 5.539, 15.934], [2.26, 1.358, 6.934], [3.602, 4.779, 7.203], [3.718, 9.927, 8.428], [10.14, 2.764, 13.701], [2.317, 4.683, 5.012], [7.26, 2.593, 10.381], [7.278, 8.857, 14.129], [7.567, 8.204, 8.259], [1.594, 2.268, 5.786], [10.159, 4.002, 5.174], [4.715, 6.122, 5.283], [6.066, 3.047, 6.088], [4.104, 7.184, 13.339], [5.563, 0.714, 9.557], [0.318, 7.854, 7.693], [0.245, 6.421, 8.467], [9.953, 8.848, 12.186], [8.157, 9.908, 6.159], [5.933, 9.308, 14.925], [4.162, 3.597, 8.146], [1.304, 9.986, 10.572], [7.837, 6.559, 15.83], [7.372, 3.883, 5.564], [3.384, 2.216, 7.747], [7.768, 0.681, 8.3], [3.17, 9.232, 7.051], [5.41, 7.195, 6.292], [2.692, 4.743, 11.86], [6.856, 6.189, 10.077], [1.01, 8.95, 11.799], [5.585, 6.609, 7.807], [2.811, 0.039, 6.158], [3.993, 9.909, 11.173], [9.612, 7.793, 6.573], [8.996, 4.578, 7.448], [4.389, 8.449, 6.36], [5.712, 3.369, 7.66], [4.288, 4.596, 18.438], [4.238, 10.478, 22.56], [0.5, 0.302, 16.674], [5.71, 10.479, 21.175], [6.11, 0.544, 15.986], [2.946, 8.736, 22.932], [8.231, 6.978, 20.98], [9.492, 1.355, 18.874], [6.826, 8.755, 19.407], [0.685, 0.025, 18.584], [8.234, 3.478, 20.981], [9.465, 5.393, 19.17], [4.238, 3.479, 22.562], [6.822, 5.232, 21.466], [4.204, 2.118, 18.903], [2.387, 6.396, 12.903], [5.706, 6.98, 21.172], [0.139, 1.728, 22.983], [0.139, 8.73, 22.985], [9.299, 3.463, 18.763], [7.267, 7.006, 17.264], [2.571, 3.514, 18.533], [6.828, 1.731, 19.387], [1.743, 5.234, 19.409], [2.985, 10.48, 20.974], [5.386, 8.728, 22.988], [4.264, 7.631, 18.336], [9.49, 3.478, 22.563], [2.674, 10.18, 18.081], [1.572, 5.233, 21.46], [5.656, 10.4, 17.763], [4.181, 3.471, 14.395], [5.523, 2.596, 16.489], [1.576, 1.731, 21.459], [0.454, 6.982, 21.17], [1.182, 6.519, 14.467], [6.826, 1.729, 21.468], [8.103, 10.188, 13.738], [6.79, 5.685, 14.954], [6.042, 7.02, 18.791], [0.657, 5.396, 16.014], [5.71, 3.48, 21.175], [0.391, 3.582, 17.485], [1.574, 8.731, 21.458], [0.459, 10.481, 21.169], [0.137, 5.23, 22.985], [5.384, 5.23, 22.988], [0.465, 3.772, 14.693], [2.47, 6.791, 18.386], [9.488, 6.98, 22.562], [8.236, 10.473, 20.982], [7.768, 3.535, 17.51], [1.659, 7.5, 11.477], [7.941, 0.403, 16.664], [7.873, 0.063, 18.65], [2.983, 3.481, 20.978], [9.493, 10.477, 22.561], [8.197, 5.232, 22.936], [8.199, 1.731, 22.937], [9.972, 7.281, 19.151], [2.943, 5.235, 22.931], [0.493, 7.01, 17.443], [1.587, 1.782, 19.351], [6.824, 8.73, 21.465], [2.979, 6.989, 20.976], [0.458, 3.482, 21.17], [2.947, 1.732, 22.931], [4.235, 6.981, 22.56], [5.387, 1.729, 22.988], [4.155, 0.184, 19.078], [4.104, 0.898, 15.231], [8.197, 8.729, 22.938], [5.881, 3.398, 18.53], [10.349, 9.657, 14.739], [1.865, 2.683, 10.403], [8.297, 7.973, 15.089], [6.434, 4.331, 10.494], [9.422, 9.188, 18.675], [1.3, 8.434, 19.367], [8.15, 8.921, 11.555], [6.005, 1.783, 13.498], [5.858, 6.232, 13.269], [2.747, 2.725, 16.567], [7.71, 1.421, 12.631], [4.04, 9.722, 13.295], [7.806, 3.923, 15.499], [6.614, 5.171, 19.391], [0.234, 1.348, 14.221], [10.305, 2.896, 12.073], [0.892, 2.144, 16.046]]}, "structure_after_r2SCAN": {"cell_angstrom": [10.5, 10.5, 28.0], "elements": "O Si Si Si O O O Si O O O Si Si O Si O Si Si Si O Si O O Si O O O Si Si O O O O O Si O O Si O O Si O O O O Si O O Si O O O O Si O Si O O O Si Si O O Si O O O O O O O O Hf O O Hf O O O O Hf O O Hf Hf O Hf O O O Hf O Hf O O O O O Hf O Hf O O O Hf O O Hf O O Hf Hf O O Hf O O O O Hf Hf O O O O Hf O Hf O O Hf O O O Hf O O O Hf O Hf O O Hf Pr O O Mg O O Mg O Mg O Mg Pr Mg O O O Mg", "tags": "11100011111001000110111001011001110001011000001100101011000001110010000121212211121221122211111221212111221211112122221122111122221211222222112111111111111111111", "positions_angstrom": [[4.07, 2.432, 11.841], [3.145, 3.408, 10.947], [6.395, 7.316, 9.012], [1.159, 3.825, 5.8], [6.919, 7.622, 5.816], [6.469, 1.469, 6.038], [10.263, 4.053, 9.689], [0.258, 2.688, 10.423], [1.627, 9.224, 13.148], [7.706, 0.092, 10.894], [2.626, 5.486, 16.473], [8.874, 3.632, 6.126], [10.361, 4.846, 8.301], [6.924, 7.982, 12.505], [3.841, 4.795, 5.604], [1.033, 4.197, 7.387], [7.846, 0.888, 6.715], [7.111, 1.065, 9.749], [4.67, 9.886, 9.752], [4.77, 3.497, 5.205], [5.159, 3.058, 12.899], [10.121, 1.311, 9.826], [8.62, 2.798, 13.857], [8.081, 8.376, 6.7], [1.217, 0.791, 8.037], [5.82, 4.388, 12.235], [1.856, 8.238, 7.218], [4.258, 2.422, 15.438], [0.495, 0.021, 9.253], [8.982, 2.022, 6.419], [10.392, 9.069, 8.67], [4.17, 3.924, 9.722], [5.564, 8.502, 9.735], [9.189, 5.536, 15.591], [2.26, 1.358, 6.934], [3.602, 4.779, 7.203], [3.718, 9.927, 8.428], [10.209, 2.712, 13.558], [2.317, 4.683, 5.012], [7.294, 2.541, 10.402], [7.278, 8.84, 13.801], [7.567, 8.204, 8.259], [1.594, 2.268, 5.786], [10.159, 4.002, 5.174], [4.715, 6.122, 5.283], [6.066, 3.047, 6.088], [4.091, 7.176, 13.112], [5.54, 0.736, 9.529], [0.318, 7.854, 7.693], [0.245, 6.421, 8.467], [9.838, 8.846, 12.003], [8.157, 9.908, 6.159], [5.954, 9.229, 14.659], [4.162, 3.597, 8.146], [1.284, 10.032, 10.569], [7.95, 6.561, 15.481], [7.372, 3.883, 5.564], [3.384, 2.216, 7.747], [7.768, 0.681, 8.3], [3.17, 9.232, 7.051], [5.41, 7.195, 6.292], [2.655, 4.68, 11.768], [6.909, 6.222, 10.047], [0.912, 8.898, 11.692], [5.585, 6.609, 7.807], [2.811, 0.039, 6.158], [3.988, 9.923, 11.176], [9.612, 7.793, 6.573], [8.996, 4.578, 7.448], [4.389, 8.449, 6.36], [5.712, 3.369, 7.66], [4.484, 4.548, 18.054], [4.465, 10.455, 22.178], [0.784, 0.222, 16.381], [5.937, 10.456, 20.793], [6.501, 0.611, 15.369], [3.172, 8.713, 22.55], [8.457, 6.955, 20.599], [9.708, 1.302, 18.486], [6.92, 8.787, 19.023], [0.96, -0.031, 18.276], [8.46, 3.456, 20.6], [9.662, 5.365, 18.784], [4.465, 3.456, 22.181], [7.049, 5.209, 21.085], [4.444, 2.05, 18.593], [2.36, 6.412, 12.646], [5.932, 6.957, 20.791], [0.366, 1.706, 22.601], [0.365, 8.707, 22.604], [9.515, 3.412, 18.445], [7.439, 7.034, 16.925], [2.788, 3.46, 18.238], [7.053, 1.686, 19.024], [1.967, 5.232, 19.03], [3.212, 10.457, 20.593], [5.613, 8.705, 22.606], [4.451, 7.627, 17.932], [9.717, 3.456, 22.182], [2.973, 10.172, 17.787], [1.798, 5.21, 21.079], [5.987, 10.506, 17.235], [4.27, 3.486, 14.207], [5.766, 2.604, 16.15], [1.802, 1.708, 21.078], [0.681, 6.959, 20.788], [1.161, 6.45, 14.166], [7.052, 1.706, 21.086], [7.968, 10.309, 13.658], [6.859, 5.703, 14.654], [6.205, 7.008, 18.432], [0.763, 5.344, 15.746], [5.937, 3.457, 20.794], [0.606, 3.556, 17.184], [1.801, 8.708, 21.077], [0.686, 10.458, 20.788], [0.363, 5.208, 22.604], [5.61, 5.207, 22.607], [0.607, 3.697, 14.475], [2.664, 6.763, 17.952], [9.715, 6.957, 22.181], [8.463, 10.45, 20.601], [7.982, 3.495, 17.203], [1.54, 7.475, 11.23], [8.292, 0.328, 16.219], [8.087, 0.041, 18.2], [3.21, 3.458, 20.597], [9.72, 10.454, 22.18], [8.423, 5.209, 22.555], [8.426, 1.708, 22.556], [10.173, 7.249, 18.803], [3.17, 5.212, 22.55], [0.674, 6.994, 17.088], [1.771, 1.76, 18.995], [7.05, 8.707, 21.084], [3.205, 6.966, 20.595], [0.684, 3.459, 20.789], [3.173, 1.709, 22.55], [4.462, 6.958, 22.179], [5.613, 1.706, 22.607], [4.56, 0.102, 18.646], [4.318, 0.873, 14.958], [8.423, 8.706, 22.557], [6.083, 3.358, 18.196], [10.213, 9.684, 14.631], [1.884, 2.623, 10.316], [8.361, 7.967, 14.706], [6.508, 4.322, 10.374], [9.587, 9.125, 18.293], [1.51, 8.416, 18.994], [8.132, 8.745, 11.117], [6.172, 1.877, 13.368], [5.858, 6.254, 13.006], [2.943, 2.64, 16.327], [7.813, 1.491, 12.369], [3.915, 9.595, 13.321], [7.844, 3.944, 15.246], [6.801, 5.161, 19.026], [0.308, 1.284, 13.992], [10.285, 2.876, 11.943], [1.094, 2.087, 15.783]]}, "notes_on_the_results": {"known_limit": "Where our DFT code holds a lanthanide's 4f shell in the core, it uses pslibrary's PAW files with an added f projector. That projector was set by agreement with VASP, so a repeat in VASP isn't wholly independent. "}, "run_times": ["melt and quench of 2 cells with the learned potential PET-MAD, 64 runs (161 atoms): 2,188 to 4,863 s each on 4 vCPUs (AMD EPYC, Intel Xeon).", "r²SCAN relaxation in our DFT code, 128 runs (161 atoms): 121 to 919 s each on 16 vCPUs (AMD EPYC, Intel Xeon).", "HSE06 single point in our DFT code, 4 runs (161 atoms): 596 to 662 s each on 16 vCPUs (AMD EPYC)."]}